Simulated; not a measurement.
{"formula": "NaTlZnI4", "space_group": "P2_1/m", "property": "orbital make-up of the electronic states", "method": {"name": "r²SCAN+rVV10, with Löwdin's projections of the states", "program": "our DFT code", "known_error": "In our tests on 61 crystals, our DFT code and VASP agreed within 0.05 eV on a centre and 1 point on a share nine times in ten, but another choice of orbitals often changes a share by 10 to 60% of itself, and typically moves a centre by 0.1 eV, or by 0.3 for an early metal's d and 0.7 for a metal's p."}, "notes": ["Our DFT code projects the states on free atoms' orbitals, made orthogonal by Löwdin's method, and our own script averages over energy, so counts and shares are approximate.", "A shell's centre is the mean energy of the middle 80% of its filled states, over all its element's atoms, and its marks are the means around their 10% and 90% points. Its count includes its share of the bonds, so a formally empty shell has one too.", "In our tests against measurement (in arXiv:1505.05245 and arXiv:2007.11150), r²SCAN put the d states of Zn and Cd 1.6 to 3.2 eV too high.", "Energies are from the valence-band top, and states are counted down to −17 eV. A shell may have gaps between its marks, so its centre is a mean and needn't be a level. Weight in a distant band can pull a mark far out, and the centre too.", "The shares of the highest filled and the lowest empty state are means over any states that are degenerate with them. Those within 0.3 eV can differ, since a flatter band nearby can outweigh that state.", "The rest of the states lies in shells that aren't named, such as most elements' outer s, or in no orbital, as between the atoms. At the lowest empty state it is so large that the named shells are a poor description. Most metals' empty p shells aren't projected on, so their neighbours' counts and shares take in part of that weight.", "These states are calculated without spin–orbit coupling, which would split I 5p and Tl 6p.", "The remaining notes are on the crystal's structure and ground state.", "Without spin–orbit coupling, the gap in r²SCAN+rVV10 of a halide of Tl or Pb is typically about 10% too narrow.", "With spin–orbit coupling a gap in r²SCAN+rVV10 is usually too narrow, so it needn't be nearer the real one than the gap without."], "values": {"filled_shells": {"Tl 6s": {"electrons_per_atom": 2.0, "centre_eV": -4.02, "lower_mark_eV": -4.9, "upper_mark_eV": -0.7}, "Tl 6p": {"electrons_per_atom": 0.9, "centre_eV": null, "lower_mark_eV": null, "upper_mark_eV": -1.0}, "Zn 3d": {"electrons_per_atom": 10.0, "centre_eV": -6.17, "lower_mark_eV": -6.2, "upper_mark_eV": -6.1}, "I 5p": {"electrons_per_atom": 5.5, "centre_eV": -1.39, "lower_mark_eV": -3.3, "upper_mark_eV": -0.5}}, "shares_within_0.3_eV_of_the_valence_band_top_percent": {"I 5p": 91, "Tl 6s": 7, "Zn 3d": 1, "Tl 6p": 1, "the rest": 1}, "shares_within_0.3_eV_of_the_conduction_band_bottom_percent": {"Tl 6p": 47, "I 5p": 13, "the rest": 39}, "shares_of_the_highest_filled_state_percent": {"I 5p": 82, "Tl 6s": 16, "Zn 3d": 1, "the rest": 1}, "shares_of_the_lowest_empty_state_percent": {"Tl 6p": 49, "I 5p": 11, "the rest": 40}}, "structure": {"cell": {"a": 7.453, "b": 7.938, "c": 9.113, "beta": 107.17}, "sites": [["Na", "2e", 0.2384, 0.25, 0.0648], ["Tl", "2e", 0.2221, 0.25, 0.5536], ["Zn", "2e", 0.7738, 0.25, 0.1842], ["I", "2e", 0.5578, 0.25, 0.9036], ["I", "2e", 0.5859, 0.25, 0.3829], ["I", "4f", -0.0078, 0.005, 0.767]], "relaxed_in": "r²SCAN+rVV10", "starting_structure": "a calculated one from the Alexandria database"}, "ground_state": {"method": "r²SCAN+rVV10", "program": "our DFT code", "energy_above_hull_meV_per_atom": 23, "magnetic_order": "none"}, "notes_on_the_results": {"notes": ["Part of Tl 6p lies far down, among the s bands, which pull its lower mark down to −11.9 eV, and can pull its centre too, which comes out at −3.78 eV, so neither is given as a value."]}, "run_times": {"this_property": ["Our DFT code, r²SCAN+rVV10 single point with density of states (14 atoms, 48 k-points, 392-point k-mesh for the density of states): 28 s on 16 vCPUs (AMD EPYC)."]}}